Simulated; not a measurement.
{"formula": "BaZnOS", "space_group": "Cmcm", "property": "an insulator's quasiparticle gap, as photoemission measures it", "method": {"name": "G₀W₀, starting from the crystal as relaxed in r²SCAN", "program": "dft", "settings": {"start": "HSE06"}, "as_run": ["G₀W₀ from HSE06, by the DFT code, on the structure that r²SCAN relaxed in the DFT code, with the screening's full dependence on frequency and without spin–orbit coupling or phonons."], "by_quantity": ["band gap, least direct gap: G₀W₀ from HSE06"], "in_general": "One step of many-body perturbation theory corrects a starting functional's band edges for screened exchange and correlation. Excitons, phonons and spin–orbit coupling, which usually lower absorption edges, are left out. Started from r²SCAN it averaged 0.1 eV above 24 simple solids' measured gaps, and started from HSE06 0.3, scattering by 0.2. From r²SCAN, shallow filled d levels left gaps too narrow, by 1.4 eV in CuCl and 0.5 in ZnO, probably partly because our basis is incomplete. The DFT code calculates the quasiparticle levels. Our own scripts extrapolate them in plane waves and k-points, interpolate the corrections onto the crystal's denser bands, and for heavy atoms may estimate spin–orbit coupling from its effect in r²SCAN."}, "notes": ["G₀W₀ from HSE06, by the DFT code, on the structure that r²SCAN relaxed in the DFT code, with the screening's full dependence on frequency and without spin–orbit coupling or phonons."], "structure": {"cell": {"a": 3.954, "b": 12.904, "c": 6.124}, "sites": [["Ba", "4c", 0, 0.3926, 0.25], ["Zn", "4c", 0, 0.0971, 0.25], ["O", "4a", 0, 0, 0], ["S", "4c", 0, 0.6918, 0.25]], "relaxed_in": "r²SCAN", "starting_structure": "a measured one from the Crystallography Open Database"}, "values": {"band_gap_by_G₀W₀_from_HSE06_in_eV": 4.3, "least_direct_gap_by_G₀W₀_from_HSE06_in_eV": 4.52, "excess_of_the_least_direct_gap_over_the_band_gap_by_G₀W₀_from_HSE06_in_eV": 0.22}, "notes_on_the_results": {"notes": ["Band gap by G₀W₀: 4.30 eV, indirect, from Γ to the zone-boundary point k = (0, 1, 0). The least direct gap is 4.52 eV, at Γ. Here k is in the reciprocal axes of the conventional cell.", "In HSE06, G₀W₀'s two edge states lie 3.41 eV apart. With bare exact exchange in place of HSE06's exchange and correlation they would lie 10.2 eV apart, so screening takes back 5.9 eV. The quasiparticles' weights Z are 0.80 at the top and 0.84 at the bottom.", "Convergence: 36 k-points, with the screening and the empty bands cut off at 100 eV, give an unconverged 3.97 eV. Extrapolating the mesh, from 12 and 36 points, changes that by +0.01 eV. Extrapolating the basis, by runs with harder PAW files and cutoffs of up to 260 eV on a coarser mesh, from r²SCAN, and by a remainder that is fitted to higher cutoffs in small cells, changes it by +0.32 eV. The numerical error is about ±0.08 eV, mostly from the basis."], "on_the_method": {"caveats": ["The numerical error is about ±0.08 eV, mostly from the basis."], "uncertainty_of_the_calculation": {"band gap": "0.08 eV"}}}, "run_times": {"this_calculation": ["G₀W₀@HSE06 quasiparticle energies with their ground state, 2 runs (8 atoms, 389 bands, 100 eV screening cutoff): 40 s (12 k-points) and 77 s (36 k-points) on 4 vCPUs (Intel Xeon).", "G₀W₀@r²SCAN quasiparticle energies with their ground state, 3 runs (8 atoms, 6 k-points): from 12 s (389 bands, 100 eV screening cutoff) to 39 s (794 bands, 165 eV screening cutoff) on 4 vCPUs (Intel Xeon), summing to 70 s.", "G₀W₀@r²SCAN quasiparticle energies with their ground state (8 atoms, 6 k-points, 1,529 bands, 260 eV screening cutoff): 23 s on 16 vCPUs (AMD EPYC).", "r²SCAN single point with band energies (8 atoms, 60 k-points, bands at 11 k-points): 10 s on 4 vCPUs (Intel Xeon).", "r²SCAN+SOC single point with band energies (8 atoms, 60 k-points, with a search for the band edges over many further k-points): 8 s on 16 vCPUs (AMD EPYC).", "Together these used 21 vCPU-minutes."]}}